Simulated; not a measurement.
{"what": "The least recoil energy that knocks HfF off a surface, as in sputtering and in the ion step of plasma atomic layer etching", "surface": "amorphous HfO₂ with 6.7 OH per nm², then modified (OH replaced by F: 2 in the cell, or 1.7 per nm²)", "kick": "It's given to the group HfF, led by its Hf, along the outward normal. All its atoms get the same velocity, whereas a real collision usually hits one. Of a recoil of the Hf alone, only 90% would be the motion of the group as a whole, so its threshold could be quite different.", "series": "Other records change the material, its ending, the modifier, its coverage, the kicked atoms or the angle.", "method": "Born–Oppenheimer molecular dynamics in plane-wave PAW DFT, with r²SCAN in VASP, a cutoff of 400 eV and no dipole correction. It has Γ alone, Gaussian smearing of 0.08 eV, whose free energy it follows, and the PAW files F, H, Hf_pv and O.", "search": "The kicked atoms are given one common velocity, and the rest start still, at 0 K. Velocity Verlet moves them on VASP's forces, with no thermostat and a time step that keeps each move under about 0.1 Å. As bonds stretch, the electrons are solved again from spin-polarised starts, and a lower state is taken. A trial near the threshold then goes back to about where that state became the lower. The energy that it still gains is added to the outward motion of the kicked atoms and their ligands. A trial ends once the leading atom has turned back, or has come clear, with whatever it carries, by 2.5 Å more than the covalent radii's sum and at least 4 Å, or by 0.8 Å less once it's over the whole slab and pulled by under 0.2 eV/Å. One that does neither in 1.6 ps or 700 steps, or that nears the slab's next image, counts as not leaving. One that is clear counts as leaving if it has energy to spare. That is its kinetic energy along the normal, less the binding that remains and the numerical drift of the total energy, of which a hot molecule, or one with atoms that weren't kicked, is charged only its rise's share. The binding comes from the slab and the fragment calculated apart, each neutral and as it stands. Kicks are tried until one that takes it off and one that doesn't lie within 6%. That assumes that a stronger kick never does less, which can fail where the atom runs into others or can take them with it. Where that seemed likely, a weaker kick was tried too.", "limits": "This is one site and one direction, and counts only the first flight. What leaves is taken to be neutral, and the electrons stay in their lowest state that was found. Their total spin is free to change, which a real flight may be too quick for, and would then cost more. There are no vibrations, which would spread the threshold, and no spin–orbit coupling, which would lower it for a heavy open-shell atom. It isn't the ion energy at which sputtering begins, since an ion passes on only part of its energy, and that has to be turned outwards.", "check_against_measurements": "Three thresholds in r²SCAN were checked against electron-beam damage. A threshold's largest part is the energy to free an atom, which was checked by 24 elements' cohesive energies, without zero-point or spin–orbit terms. In r²SCAN those are a mean of 0.36 eV (6%) off, and the differences between elements 0.51 eV (25%), of which 94% have the right sign. The three thresholds meet the marks that were set beforehand, and those differences miss theirs, of 20%. Neither check has a surface of this sort, so it's unchecked.", "slab": "Hf₂₈F₂H₁₂O₆₁, over 119 Å². The slab was cut from a glass that the learned potential PET-MAD-S 1.6 quenched from the melt, and that r²SCAN+rVV10 relaxed to zero stress. Its lower part is held, and carries three split water molecules. That potential placed the water, and annealed the slab, and r²SCAN+rVV10 then chose among several forms. Of the surface before its modification: This is one patch of 1.2 nm² of one glass, whose sites differ from each other and from other patches'. The modified layer is the lowest, in r²SCAN+rVV10 in our DFT code, of those that learned potentials proposed after 4,999 trial structures. A plasma leaves a layer that is less ordered, and often thicker. Its lattice is r²SCAN+rVV10's, from our DFT code. Its free atoms were relaxed in r²SCAN in VASP, to a largest force of 0.04 eV/Å.", "threshold_in_r²SCAN": {"eV": 17.1, "between_eV": [17.11, 17.91], "found": "where the spare energy vanishes, by interpolation", "the_Hf_leaves_just_above_it_as": "HfFO(OH)"}, "the_kicked_atoms": {"about": "In r²SCAN, before the kick. Bonds are judged by distance, up to 1.25 times the covalent radii's sum, but none is counted between a compound's cations, and only one for an H on a non-metal. Bader's charges scatter by about 0.1 e between like atoms.", "kicked_mass_Da": 197.5, "depth_of_the_Hf_under_the_highest_atom_Å": 3.22, "bonds_to_the_rest_Å": {"Hf–O": [2.02, 2.04, 2.12, 2.21, 2.22]}, "bonds_within_the_group_Å": {"Hf–F": [1.95]}, "Bader_charges_e": {"the_kicked_Hf": 2.65, "the_whole_group": 1.92, "mean_of_the_atoms_that_hold_it": {"O": -1.31}}, "the_slab's_gap_on_these_k_points_eV": 4.3}, "frozen_removal_energy": {"about": "The energy to take the kicked atoms far away with every atom frozen, theirs and the slab's, as single points on the r²SCAN structure. The slab and the free atoms are each neutral, and each the lowest that a few starting spins led to. The other methods start from r²SCAN's electronic states, and only rVV10 has long-range dispersion. Nothing relaxes, so it's more than a desorption energy.", "eV": {"r²SCAN": 19.77, "r²SCAN+rVV10": 20.13, "PBEsol": 19.44, "RPBE": 17.44, "HSE06": 19.84}, "the_methods": "agree that it costs energy", "spread_eV": 2.69, "spread_%_of_r²SCAN's": 13.6, "moments_in_r²SCAN_μB": {"free HfF": 1, "the slab that is left": 3.0}}, "trials_in_r²SCAN": [{"kick_eV": 16.34, "outcome": "the Hf turned back", "after_fs": 274, "steps_calculated": 188, "highest_rise_of_the_group's_centre_Å": 3.69, "drift_of_the_total_energy_%_of_the_kick": 3.3}, {"kick_eV": 17.11, "outcome": "HfFO(OH) comes clear, but would fall back", "after_fs": 594, "steps_calculated": 423, "highest_rise_of_the_group's_centre_Å": 5.68, "binding_that_remains_eV": 0.0, "spare_eV": -0.03, "drift_of_the_total_energy_%_of_the_kick": 6.8}, {"kick_eV": 17.91, "outcome": "HfFO(OH) leaves", "after_fs": 326, "steps_calculated": 220, "highest_rise_of_the_group's_centre_Å": 6.32, "kinetic_energy_along_the_normal_eV": 2.32, "binding_that_remains_eV": 0.03, "spare_eV": 2.11, "drift_of_the_total_energy_%_of_the_kick": 3.2}, {"kick_eV": 27.98, "outcome": "HfFO(OH) leaves", "after_fs": 164, "steps_calculated": 125, "highest_rise_of_the_group's_centre_Å": 5.89, "kinetic_energy_along_the_normal_eV": 11.34, "binding_that_remains_eV": 0.37, "spare_eV": 10.73, "drift_of_the_total_energy_%_of_the_kick": 1.6}], "the_slowest_flight_that_left": {"about": "In r²SCAN, after the kick of 17.91 eV. The rise, the kinetic energy and the pull are along the normal, for the centre of mass of the kicked atoms with any ligands that hung on them, less any that have broken away. Their moment is that within the PAW spheres, which hold only part of it.", "columns": ["fs", "rise_Å", "kinetic_energy_eV", "the_cell's_potential_energy_eV", "pull_back_eV_per_Å", "moment_μB"], "rows": [[13.3, 0.54, 15.96, 1.85, 5.74, 0.0], [26.8, 1.05, 12.66, 4.49, 6.97, 0.0], [41.8, 1.54, 9.4, 6.16, 5.87, 0.0], [58.3, 2.01, 7.41, 7.89, 2.56, 0.0], [77.8, 2.51, 5.79, 9.5, 5.03, 0.0], [101.8, 3.0, 3.35, 10.99, 2.86, 0.0], [133.3, 3.52, 2.53, 12.8, -0.56, 0.0], [164.43, 4.01, 2.28, 13.48, 1.73, 0.0], [198.84, 4.5, 1.92, 13.21, 0.33, 0.0], [236.04, 5.0, 1.66, 13.17, -0.23, 0.0], [272.04, 5.52, 2.17, 12.87, 1.11, 0.0], [305.04, 6.01, 2.49, 12.66, 0.92, 0.0]], "hardest_pull_eV_per_Å": 6.99, "at_a_rise_of_Å": 1.1, "as_HfFO(OH)_comes_clear": {"angle_from_the_normal_deg": 16, "kinetic_energy_of_its_sideways_motion_eV": 0.19, "kinetic_energy_of_its_rotation_and_vibration_eV": 0.84, "kinetic_energy_of_the_slab_eV": 2.8, "largest_move_of_an_atom_of_the_slab_Å": 0.72}}, "tests_of_the_method": {"The frozen removal energy in r²SCAN on a shifted 2×2 mesh": {"eV": 19.78, "difference_eV": 0.01, "difference_%": 0.0}}, "structure": {"about": "In Å, with atoms counted from 0.", "cell": [[11.045, 0.0, 0.0], [-0.301, 10.819, 0.0], [0.0, 0.0, 26.6]], "symbols": ["O", "O", "O", "Hf", "Hf", "O", "O", "O", "Hf", "O", "Hf", "Hf", "O", "O", "O", "O", "O", "Hf", "O", "Hf", "Hf", "O", "O", "O", "O", "O", "O", "Hf", "O", "O", "Hf", "O", "Hf", "Hf", "O", "Hf", "O", "O", "O", "Hf", "O", "H", "H", "O", "H", "H", "O", "H", "H", "O", "Hf", "O", "O", "O", "O", "O", "Hf", "Hf", "O", "O", "Hf", "O", "O", "Hf", "O", "O", "O", "O", "Hf", "O", "Hf", "O", "Hf", "O", "O", "O", "O", "Hf", "Hf", "Hf", "Hf", "O", "O", "O", "O", "Hf", "O", "O", "O", "O", "Hf", "O", "O", "H", "H", "H", "O", "H", "H", "F", "O", "H", "F"], "positions": [[4.261, 1.958, 4.916], [9.528, 8.735, 4.066], [10.165, 4.413, 4.75], [1.026, 4.792, 4.981], [-0.088, 9.996, 4.558], [4.146, 7.474, 2.655], [6.901, 8.256, 4.61], [1.971, 3.436, 3.627], [3.057, 7.979, 4.209], [5.046, 4.194, 6.951], [2.333, 1.742, 4.914], [5.618, 2.347, 6.356], [9.872, 0.572, 5.287], [7.57, 2.533, 5.751], [1.544, 9.102, 3.87], [0.983, 5.385, 6.872], [2.018, 6.307, 4.3], [8.725, 8.243, 5.782], [9.403, 6.454, 6.39], [8.717, 4.309, 6.109], [5.617, 9.168, 6.042], [10.53, 9.066, 6.431], [4.279, 2.08, 8.061], [5.564, 0.263, 6.567], [1.72, 0.124, 5.932], [3.958, 7.954, 6.117], [6.887, 7.56, 6.973], [8.797, 1.012, 6.78], [7.66, 9.826, 6.836], [9.74, 2.813, 7.216], [-0.152, 6.857, 7.828], [7.726, 4.499, 7.956], [0.732, 10.249, 7.7], [0.517, 3.438, 7.92], [1.548, 3.061, 6.13], [6.206, 5.764, 7.69], [1.466, 8.172, 7.661], [6.846, 1.814, 8.203], [5.192, 9.052, 8.168], [3.387, 7.977, 8.179], [6.962, 5.309, 5.578], [6.879, 6.044, 4.958], [6.892, 8.544, 3.691], [1.034, 0.885, 3.479], [0.503, 1.544, 3.021], [2.618, 3.776, 3.006], [4.565, 9.685, 4.312], [4.377, 10.627, 4.22], [3.936, 6.808, 2.0], [4.187, 6.119, 8.327], [4.032, 4.003, 8.762], [9.412, 8.092, 8.782], [9.95, 0.171, 8.259], [10.311, 5.039, 8.594], [5.771, 4.247, 9.617], [2.794, 10.174, 8.545], [5.154, 0.298, 8.629], [7.387, 8.696, 8.74], [0.966, 1.475, 8.33], [3.892, 2.857, 11.283], [7.47, 3.124, 9.608], [-0.065, 3.154, 10.222], [0.394, 6.869, 9.91], [4.179, 4.649, 12.792], [6.761, 6.876, 9.461], [0.449, 9.909, 9.719], [4.423, 0.156, 10.516], [6.683, 10.45, 9.484], [10.787, 1.066, 9.98], [8.284, 4.703, 10.793], [10.234, 5.152, 10.572], [8.856, 1.728, 10.253], [2.247, 10.09, 10.747], [2.099, 3.85, 9.142], [6.556, 1.858, 11.064], [7.945, 8.758, 10.814], [3.008, 8.106, 10.23], [10.165, 8.596, 10.737], [7.439, 6.674, 11.357], [7.913, 0.134, 11.122], [4.926, 1.334, 12.07], [1.569, 1.224, 11.049], [9.622, 10.517, 11.364], [6.252, 10.74, 12.7], [0.75, 5.054, 11.804], [1.863, 3.329, 11.145], [9.462, 6.836, 11.589], [3.187, 5.189, 11.004], [3.118, 10.689, 12.686], [0.989, 8.615, 11.84], [1.935, 6.798, 11.369], [3.004, 6.47, 13.137], [2.352, 3.58, 13.219], [1.681, 4.121, 13.658], [6.142, 9.857, 13.089], [2.533, 10.733, 13.453], [5.055, 2.791, 13.565], [3.157, 6.911, 13.98], [5.44, 2.923, 14.438], [4.729, 5.195, 14.579], [5.861, 5.359, 11.858], [5.777, 4.902, 10.94], [6.783, 7.604, 12.936]], "held_atoms": [0, 1, 2, 3, 4, 5, 6, 7, 8, 9, 10, 11, 12, 13, 14, 15, 16, 17, 18, 19, 20, 21, 22, 23, 24, 25, 26, 27, 28, 29, 30, 31, 32, 33, 34, 35, 36, 37, 38, 39, 40, 41, 42, 43, 44, 45, 46, 47, 48], "kicked_atoms": [78, 102], "direction_of_the_kick": [0, 0, 1], "moves_of_over_0.2_Å_by_the_end_of_the_trial_at_17.91_eV": {"Hf 57": [0.13, -0.18, 0.02], "O 59": [-0.12, 0.03, 0.23], "O 62": [-0.26, 0.06, 0.44], "Hf 63": [-0.36, -0.09, 0.21], "O 64": [0.11, -0.1, -0.18], "O 67": [0.17, -0.1, -0.11], "Hf 70": [-0.14, -0.15, 0.15], "O 74": [-0.14, 0.01, -0.23], "O 75": [0.26, 0.1, 0.17], "Hf 77": [0.08, 0.18, -0.12], "Hf 78": [1.22, 0.53, 6.31], "O 83": [0.35, 0.4, 0.11], "O 84": [-0.14, -0.09, 0.14], "O 86": [-0.84, -0.97, 5.01], "O 87": [0.01, 0.19, 0.28], "O 89": [0.06, 0.22, 0.1], "Hf 90": [-0.11, 0.1, 0.18], "O 91": [-0.54, -0.18, 0.39], "O 92": [-0.24, 0.06, 0.2], "H 93": [-0.3, 0.12, -0.04], "H 94": [0.42, 0.51, 0.3], "H 97": [-0.35, -0.02, 0.22], "H 98": [0.29, 0.05, -0.09], "F 99": [0.32, 0.26, -0.39], "O 100": [2.54, 3.29, 4.4], "H 101": [2.67, 3.39, 4.41], "F 102": [0.92, -0.82, 6.35]}}, "run_times": ["r²SCAN relaxation in VASP (103 atoms): 499 s on 32 vCPUs (AMD EPYC).", "single point in VASP (r²SCAN), 7 runs (98 to 103 atoms): 119 to 2,157 s each on 32 vCPUs (AMD EPYC, Intel Xeon).", "single points of a free atom or molecule in VASP, in several spin states (r²SCAN), 4 runs (2 to 5 atoms): 103 to 381 s each on 16 vCPUs (AMD EPYC, Intel Xeon).", "a leg of a r²SCAN trajectory in VASP, 13 runs (103 atoms): 284 to 4,625 s each on 32 vCPUs (AMD EPYC, Intel Xeon).", "single points in VASP (r²SCAN, r²SCAN+rVV10, PBEsol, RPBE), 2 runs (101 to 103 atoms): 300 to 745 s each on 32 vCPUs (Intel Xeon).", "single points of a free atom or molecule in VASP, in several spin states (r²SCAN, r²SCAN+rVV10, PBEsol, RPBE) (2 atoms): 169 s on 16 vCPUs (AMD EPYC).", "r²SCAN single point in VASP, with Bader's charges by critic2 (103 atoms): 145 s on 32 vCPUs (AMD EPYC).", "single points in VASP (r²SCAN, HSE06), 2 runs (101 to 103 atoms): 1,457 to 2,719 s each on 32 vCPUs (AMD EPYC).", "single points of a free atom or molecule in VASP, in several spin states (r²SCAN, HSE06) (2 atoms): 181 s on 16 vCPUs (AMD EPYC)."]}